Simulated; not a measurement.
{"formula": "Mn4O7F", "space_group": "Pc", "property": "plasma frequency and Fermi velocity", "method": {"name": "r²SCAN+U (U = 1.7 eV on Mn)", "program": "The DFT code and BoltzTraP2 26.3.1", "known_error": "In our tests on 28 metals, its plasma frequencies missed the measured ones by 13% in the median and were mostly too high, most of all in the magnets Fe and FeSn, at 1.7 and 2.6 times the measured."}, "notes": ["BoltzTraP2 interpolated the bands from 1860 irreducible k-points. The sums over the Fermi surface are at 300 K, without spin–orbit coupling. The plasma frequency is Drude's, unscreened. All electrons are taken to have one mean free path λ, which isn't calculated. Correlations that make electrons heavier are left out.", "These figures depend on the U, and this method can leave a real Mott insulator metallic.", "These are the figures of the magnetic order that is given, and can change much with that order.", "The remaining notes are on the crystal's structure and ground state.", "r²SCAN+U can choose the wrong magnetic order, or give one to a crystal that really has none."], "caution": "Some of these results are doubtful; see the notes after them.", "values": {"plasma_frequency_eV": 0.56, "rms_fermi_velocity_1e5_m_per_s": 1.63, "resistivity_times_mean_free_path_1e-16_ohm_m2": 271, "lowest_plasma_frequency_eV": 0.49, "highest_plasma_frequency_eV": 0.63, "resistivity_times_mean_free_path_along_best_axis_1e-16_ohm_m2": 222, "resistivity_times_mean_free_path_along_worst_axis_1e-16_ohm_m2": 329, "spin_polarisation_of_current_percent": 100}, "structure": {"cell": {"a": 4.87, "b": 8.792, "c": 5.382, "beta": 90.29}, "sites": [["Mn", "2a", 0, 0.1149, 0], ["Mn", "2a", -0.0004, 0.3763, 0.5434], ["Mn", "2a", 0.502, 0.1251, 0.7271], ["Mn", "2a", 0.5138, 0.3769, 0.2324], ["O", "2a", 0.1765, 0.236, 0.7642], ["O", "2a", 0.3302, 0.0035, 0.9778], ["O", "2a", 0.3366, 0.4878, 0.4909], ["O", "2a", 0.6726, 0.2555, 0.4897], ["O", "2a", 0.6788, 0.2367, 0.9835], ["O", "2a", 0.8289, 0.0066, 0.7523], ["O", "2a", 0.8364, 0.4845, 0.2729], ["F", "2a", 0.1715, 0.2484, 0.2461]], "relaxed_in": "r²SCAN+U (U = 1.7 eV on Mn)", "starting_structure": "a calculated one from the Materials Project"}, "ground_state": {"method": "r²SCAN+U", "program": "dft", "energy_above_hull_meV_per_atom": 49, "magnetic_order": "ferromagnetic", "kind_of_order_is_decided_in_this_method": false}, "notes_on_the_results": {"notes": ["The plasma frequency is 0.63 eV at 19° from a, 0.55 at 19° from the normal to the ab plane and 0.49 along b, with a root mean square of 0.56.", "The resistivity times λ is 222 × 10⁻¹⁶ Ω m² at 20° from a, 283 at 20° from the normal to the ab plane and 329 along b, with a harmonic mean of 271.", "The mean plasma frequency is 0.56 eV for the majority spin and 0.00 eV for the minority spin, which add in squares. In these sums the two spins have 0.04 and 0.00 states per eV and atom. With one relaxation time, the current's spin polarisation is 100%, in favour of the majority spin.", "In this method it has few carriers, whose number rests on a slight overlap of the bands, so these figures are only rough.", "The remaining notes are on the crystal's structure and ground state.", "The magnetic order is undecided, since the lowest states are too close to rank with confidence.", "The crystal comes out as a metal with its U, which suits insulators: a U favours moments, and an order of charges or orbitals that would open a gap can be missed."]}, "run_times": {"this_property": ["r²SCAN+U single point with band energies, 12 runs (24 atoms, 400 k-points, spin-polarised): from 89 s (bands at 108 k-points) to 3.2 min (bands at 320 k-points) on 16 vCPUs (AMD EPYC), summing to 30 min.", "BoltzTraP2, band interpolation and Boltzmann transport, 4 runs (24 atoms, 6 bands): from 2 s (108 irreducible k-points) to 16 s (1,860 irreducible k-points) on 4 vCPUs (AMD EPYC), summing to 24 s.", "Together these used 8.1 vCPU-hours."]}}